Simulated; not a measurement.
{"formula": "Ga2SnGeS6", "space_group": "Fdd2", "property": "relaxed structure and ground state", "method": {"name": "vdW-DF-cx", "program": "VASP 6.6.1", "in_general": "The crystal is relaxed with density functional theory in VASP, a plane-wave PAW code, using vdW-DF-cx, a nonlocal van der Waals functional, with spin. DFT starts from a learned potential's guess (PET-MAD or PET-OMat) where that lies near the starting structure, and from the starting structure too where the guess goes far. A few collinear magnetic orders are tried wherever a moment survives, and the relaxation keeps the starting symmetry unless such an order lowers it. All this is at 0 K, for perfectly ordered crystals, without zero-point energy, spin–orbit coupling or a Hubbard U. VASP gives the energies, forces and stresses, and our own optimiser moves the atoms and the cell, with the stress corrected for the finite cutoff."}, "values": {"volume_Å3_per_atom": 23.34, "density_g_per_cm3": 3.72, "formation_energy_eV_per_atom": -0.525, "band_gap_eV": 1.26, "least_direct_gap_eV": 1.26, "magnetic_order": "none"}, "structure": {"cell": {"a": 7.177, "b": 44.745, "c": 11.628}, "sites": [["Ga", "16b", 0.011, 0.1841, 0], ["Ga", "16b", 0.0261, 0.134, 0.2295], ["Sn", "16b", 0.0383, 0.3262, 0.1039], ["Ge", "8a", 0, 0, 0.3143], ["Ge", "8a", 0, 0, 0.8011], ["S", "16b", -0.0042, 0.0405, 0.2039], ["S", "16b", 0.0167, 0.3703, 0.9231], ["S", "16b", -0.0026, 0.1434, 0.8897], ["S", "16b", 0.0088, 0.2552, 0.1792], ["S", "16b", 0.0201, 0.0396, 0.6833], ["S", "16b", 0.0912, 0.1823, 0.1883]], "relaxed_in": "vdW-DF-cx", "starting_structure": "a calculated one from the Materials Project", "before_relaxation": {"space_group": "Fdd2", "cell": {"a": 7.259, "b": 45.747, "c": 12.06}, "sites": [["Ga", "16b", 0.0099, 0.183, 0], ["Ga", "16b", 0.0344, 0.1339, 0.2278], ["Sn", "16b", 0.0325, 0.3236, 0.0823], ["Ge", "8a", 0, 0, 0.3041], ["Ge", "8a", 0, 0, 0.7956], ["S", "16b", 0.0023, 0.0402, 0.2004], ["S", "16b", 0.0024, 0.3684, 0.9187], ["S", "16b", 0.0046, 0.1435, 0.8942], ["S", "16b", 0.0065, 0.2548, 0.1655], ["S", "16b", 0.0135, 0.0392, 0.6837], ["S", "16b", 0.0911, 0.1813, 0.1804]]}}, "notes_on_the_results": {"notes": ["Relaxed Ga₂SnGeS₆: space group Fdd2, 40 atoms in the primitive cell, 23.34 Å³ per atom, 3.72 g/cm³", "Neighbours: Ga1 and Ga2 have 4 S at 2.23 to 2.33 Å [GaS₄ tetrahedron, angles 98 to 123°]. Sn has 7 S at 2.86 to 3.41 Å [1 more S at 3.60 Å]. Ge1 and Ge2 have 4 S at 2.22 to 2.30 Å [GeS₄ tetrahedron, angles 99 to 122°]. S1 and S5 have 1 Ge at 2.22 to 2.24 Å, 1 Ga at 2.28 to 2.33 Å (Ge–S–Ga 98 to 105°) and 1 Sn at 2.92 to 3.12 Å. S2 has 2 Ga at 2.28 Å (101° apart) and 2 Sn at 2.89 and 3.19 Å. S3 has 2 Ga at 2.23 and 2.26 Å (102° apart) and 1 Sn at 3.41 Å. S4 has 2 Ge at 2.30 Å (103° apart) and 1 Sn at 3.30 Å. S6 has 2 Ga at 2.26 Å (101° apart) and 1 Sn at 2.86 Å. The shortest Ga–Ge distance is 3.46 Å, Ga–Sn 3.48 Å, Ga–Ga 3.49 Å, Ge–Ge 3.59 Å and Sn–Ge 3.78 Å.", "DFT ends in this structure both from the starting structure and from a learned potential's guess.", "Formation energy: −0.525 eV per atom, from α-Ga (space group Cmce), white Sn (space group I4_1/amd; vdW-DF-cx puts this form 56 meV per atom lower than grey Sn), Ge (space group Fd-3m) and orthorhombic S₈ (space group Fddd).", "Magnetism: no moments survive from a start with parallel spins.", "Band gap (vdW-DF-cx): 1.26 eV, direct, at Γ."]}, "run_times": {"this_calculation": ["The learned potential PET-MAD, first guess at the structure, which DFT may not use (40 atoms): 12 s on 4 vCPUs (Intel Xeon).", "VASP, vdW-DF-cx single point, 3 runs (40 atoms): from 6.3 min (9 k-points, spin-polarised, light settings) to 8.8 min (35 k-points) on 32 vCPUs, summing to 23 min.", "The learned potential PET-OMat, finite-difference Hessian to precondition DFT's relaxation, 2 runs (40 atoms): 16 s each on 4 vCPUs (AMD EPYC).", "VASP, vdW-DF-cx relaxation, 2 runs (40 atoms, 9 k-points): 9.4 min (4 steps) and 16 min (5 steps) on 32 vCPUs (AMD EPYC).", "VASP, vdW-DF-cx single point with band energies (40 atoms, 15 k-points, bands at 51 k-points): 27 min on 32 vCPUs (AMD EPYC).", "Together these used 41 vCPU-hours."]}}